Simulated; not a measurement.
{"formula": "BaScF5", "space_group": "C2/c", "property": "band gap", "method": {"name": "HSE06, without phonons or spin–orbit coupling, but for the values that name the coupling", "program": "dft"}, "notes": ["Coordinates of k are in the reciprocal axes of the conventional cell."], "structure": {"cell": {"a": 4.478, "b": 15.321, "c": 5.557, "beta": 91.59}, "sites": [["Ba", "4e", 0, 0.1666, 0.25], ["Sc", "4e", 0, 0.4272, 0.25], ["F", "4e", 0, 0.8793, 0.25], ["F", "8f", 0.0099, 0.3236, 0.0133], ["F", "8f", 0.2283, 0.4751, 0.5822]], "relaxed_in": "r²SCAN", "starting_structure": "a guess, made by putting other elements into another crystal's structure, and relaxing or resizing it with learned potentials"}, "values": {"band_gap_eV": 8.39, "gap_type": "direct", "valence_top_at": "Γ", "conduction_bottom_at": "Γ", "least_direct_gap_eV": 8.39, "band_gap_with_spin_orbit_eV": 8.39}, "ground_state": {"method": "r²SCAN", "program": "dft", "energy_above_hull_meV_per_atom": 32, "band_gap_eV": 6.57, "magnetic_order": "none"}, "notes_on_the_results": {"notes": ["The conduction bands are as low at a point near k = (0, 0, 0.33), to within 0.01 eV.", "Spin–orbit coupling doesn't change the gap in r²SCAN on this structure, and so is taken not to change HSE06's."], "on_the_method": {"known_error": "In our tests on 19 halides to which it gave over 6 eV, HSE06 was 2 eV narrower than the measured gap on average."}}, "run_times": {"this_property": ["HSE06 single point with band energies (14 atoms, 36 k-points, bands at 5 k-points): 22 s on 16 vCPUs (AMD EPYC).", "r²SCAN+SOC single point with band energies (14 atoms, 48 k-points, with a search for the band edges over many further k-points): 13 s on 16 vCPUs (AMD EPYC).", "Together these used 9.3 vCPU-minutes.", "Of these, the runs added for a study of the band edges with spin–orbit coupling (methods run: r²SCAN+SOC) used 3.5 vCPU-minutes.", "A calculation may also rest on runs that weren't added for it."]}}